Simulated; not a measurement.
{"formula": "C4H8Cl2GeO2", "space_group": "C2/c", "property": "electric field gradients and quadrupole couplings", "method": {"name": "r²SCAN+rVV10", "program": "dft", "known_error": "In our tests on 74 crystals, 83 quadrupole couplings of various elements lay typically 10% from the measured ones, and within 25% four times in five, though small ones can be far off."}, "notes": ["The gradients are for atoms at rest. Vzz is the tensor's principal value of largest size. A coupling is the size of eQVzz/h, for the isotope's tabulated quadrupole moment Q (Stone, IAEA, INDC(NDS)-0833, 2021). A site's number counts its element's sites in the structure's order.", "Our tests had no ²H. Where water or a CH₃, NH₃ or NH₄ group turns, a measured coupling is an average, and can be far smaller.", "The remaining notes are on the crystal's structure and ground state.", "The gap in r²SCAN+rVV10 is typically 20 to 30% too narrow, by our tests."], "caution": "Some of these results are doubtful; see the notes after them.", "structure": {"cell": {"a": 7.521, "b": 11.63, "c": 8.576, "beta": 96.42}, "sites": [["Ge", "4e", 0, 0.0234, 0.25], ["H", "8f", 0.1211, 0.3599, 0.9066], ["H", "8f", 0.1205, 0.4313, 0.4075], ["H", "8f", 0.1636, 0.2899, 0.7294], ["H", "8f", 0.1636, 0.3603, 0.2314], ["C", "8f", 0.0984, 0.3631, 0.7784], ["C", "8f", 0.0984, 0.434, 0.2791], ["O", "8f", 0.1817, 0.4645, 0.7239], ["Cl", "8f", 0.0173, 0.1592, 0.4465]], "relaxed_in": "r²SCAN+rVV10", "starting_structure": "a measured one from the Crystallography Open Database"}, "values": {"sites": {"Ge": {"Vzz_1e21_V_per_m2": 14.7, "asymmetry": 0.95, "isotope": "73Ge", "quadrupole_coupling_size_MHz": 69.7, "highest_NQR_line_MHz": 10.7}, "H1": {"Vzz_1e21_V_per_m2": 2.64, "asymmetry": 0.07, "isotope": "2H", "quadrupole_coupling_size_MHz": 0.182, "highest_NQR_line_MHz": 0.14}, "H2": {"Vzz_1e21_V_per_m2": 2.58, "asymmetry": 0.08, "isotope": "2H", "quadrupole_coupling_size_MHz": 0.179, "highest_NQR_line_MHz": 0.137}, "H3": {"Vzz_1e21_V_per_m2": 2.72, "asymmetry": 0.07, "isotope": "2H", "quadrupole_coupling_size_MHz": 0.188, "highest_NQR_line_MHz": 0.144}, "H4": {"Vzz_1e21_V_per_m2": 2.73, "asymmetry": 0.07, "isotope": "2H", "quadrupole_coupling_size_MHz": 0.188, "highest_NQR_line_MHz": 0.145}, "C1": {"Vzz_1e21_V_per_m2": 4.37, "asymmetry": 0.18}, "C2": {"Vzz_1e21_V_per_m2": 4.37, "asymmetry": 0.18}, "O": {"Vzz_1e21_V_per_m2": -17.7, "asymmetry": 0.77, "isotope": "17O", "quadrupole_coupling_size_MHz": 11.0, "highest_NQR_line_MHz": 3.01}, "Cl": {"Vzz_1e21_V_per_m2": 14.4, "asymmetry": 0.05, "Vzz_axis": "towards a neighbouring Ge", "isotope": "35Cl", "quadrupole_coupling_size_MHz": 28.4, "highest_NQR_line_MHz": 14.2}}}, "ground_state": {"method": "r²SCAN+rVV10", "program": "dft", "energy_above_hull_meV_per_atom": 179, "magnetic_order": "none"}, "notes_on_the_results": {"notes": ["Among the atoms of Cl, Vzz lies along 2 different directions.", "By Löwdin's projections, Cl's p orbital along the axis of Vzz holds 1.62 electrons, and the two across it 1.92 each on average. These counts move charge from anions to cations, so they compare only between sites with like neighbours, and to about 0.03 electron. In our tests such counts followed large changes of a gradient, but not always those of about 10%.", "Where the asymmetry is near 1, Vzz's sign and axis say little."]}, "run_times": {"this_property": ["r²SCAN+rVV10 single point with electric field gradients (34 atoms, 135 k-points): 15 s on 16 vCPUs (AMD EPYC).", "r²SCAN+rVV10 single point (34 atoms, 135 k-points): 19 s on 16 vCPUs (AMD EPYC).", "Together these used 9.1 vCPU-minutes."]}}